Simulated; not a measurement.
{"formula": "MoBe2", "space_group": "P6_3/mmc", "property": "surface energy and work function", "of": {"face": "(1 0 -1 1)", "terminations": ["half a plane of Mo, with 2 Be at 0.50 Å beneath it as cut", "half a plane of Mo, with MoBe at 0.59 Å beneath it as cut"]}, "method": {"name": "r²SCAN on a slab", "program": "dft", "known_error": "In our r²SCAN tests, work functions were 0.2 eV too low on average and up to 0.7 (37 faces of 16 crystals), and five elements' mean surface energies within 21% of measurement; compounds' are untested."}, "notes": ["The surface stress is rough: in our test on one face of a metal, it went from 0.8 to 1.9 N/m with the mesh and the thickness.", "The cut leaves half of one plane on each side, and a face that ends in a whole plane can have very different values.", "The slab's two sides differ, so its energy and stress are their means, and any pair of numbers is in the order of the terminations.", "The slab is bare and stoichiometric. A learned potential (PET-OMat) chose its cut and starting positions, from which r²SCAN relaxed it, with its middle held. A reconstruction may have been missed, and no other thickness was tried."], "values": {"mean_surface_energy_J_per_m2": 3.34, "work_function_eV": [4.33, 4.1], "mean_tensile_surface_stress_averaged_over_directions_N_per_m": 2.0, "outer_atoms_move_out_from_slab_middle_A": [{"Mo": -0.19}, {"Mo": -0.19}]}, "structure": {"cell": {"a": 4.437, "c": 7.291}, "sites": [["Mo", "4f", "1/3", "2/3", 0.0623], ["Be", "2a", 0, 0, 0], ["Be", "6h", 0.8303, 0.6606, 0.25]], "relaxed_in": "r²SCAN", "starting_structure": "a calculated one from the Materials Project", "slab": {"atoms": 72, "thickness_A": 10.2, "surface_cell": {"a": 8.53, "b": 8.87, "gamma": 105.1}}}, "ground_state": {"method": "r²SCAN", "program": "dft", "energy_above_hull_meV_per_atom": 0, "magnetic_order": "none"}, "notes_on_the_results": {"notes": ["The cut breaks 52.0 Mo–Be (2.60 to 2.61 Å), 19.1 Be–Be (2.18 to 2.26 Å) and 8.2 Mo–Mo (2.72 to 2.74 Å) bonds per nm², for the two new faces together.", "Another cut of this face gives 3.35 J/m², as the mean of its two sides."]}, "run_times": {"this_property": ["The learned potential PET-OMat, first guess at the structure, which DFT may not use (12 atoms): 7 s on 4 vCPUs (Intel Xeon).", "The learned potential PET-OMat, screening and relaxations of candidate slabs, 3 runs (at most 112 atoms): from 53 s (1 face) to 2.7 min (12 faces) on 16 vCPUs, summing to 5.1 min.", "r²SCAN relaxation in a fixed cell, 6 runs (cell with vacuum): from 12 s (24 atoms, 81 k-points, 5 steps) to 1.7 min (72 atoms, 25 k-points, 5 steps) on 16 vCPUs (AMD EPYC), summing to 4.3 min.", "r²SCAN single point, 9 runs: from 12 s (24 atoms, 169 k-points, cell with vacuum) to 1.9 min (72 atoms, 49 k-points, cell with vacuum) on 16 vCPUs (AMD EPYC), summing to 6.8 min.", "r²SCAN single point, 2 runs (12 atoms): 12 s (1,521 k-points) and 46 s (1,768 k-points) on 4 vCPUs (AMD EPYC).", "Together these used 4.4 vCPU-hours.", "These runs were for 6 cuts of its faces together."]}}